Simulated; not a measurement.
{"formula": "Mg2Fe3Sn", "space_group": "R-3m", "property": "magnetic ground state among collinear orders", "method": {"name": "r²SCAN", "program": "dft", "known_error": "On metals of V to Ni other than oxides and halides in our tests, it told rightly whether a magnet has a net moment or is an antiferromagnet in 82 of 96, made strong magnets' net moments 14% too large on average, and gave moments to 13 of 22 that have no magnetic order. Its competing phases and elements may have used any of our builds. Put on one zero, their energies agreed within 0.13 meV per atom in nine of ten, but about one magnetic run in fifty ended in another state."}, "notes": ["The moments are spins alone, and a site's is that within a sphere whose radius is about 0.4 of its atom's shortest bond.", "The values with spin–orbit coupling rest on a further run, with no atom moved and the spins started along c. All the others leave it out.", "r²SCAN puts the magnetic metals Cr, Fe and Co too low in energy beside many of their compounds, so one that has been made can seem unstable, most of all where that element is among its competing phases.", "Plain r²SCAN's moments in the antiferromagnetic metals that we tested were about right where the measured ones are large, but 1 to 2 μB too high where those are about 2 μB or less. Plain r²SCAN also gives moments, small or large, to many metals that have no magnetic order."], "caution": "Some of these results are doubtful; see the notes after them.", "values": {"magnetic_order": "antiferromagnetic", "kind_of_order_is_decided_in_this_method": true, "net_moment_μB_per_formula_unit": 0.0, "site_moments_μB": {"Mg": [0.04, -0.04], "Fe": [2.75, -2.75]}, "with_spin_orbit": {"sizes_of_spin_moments_μB": {"Fe": 2.74}}, "without_it_on_the_same_k_points": {"sizes_of_spin_moments_μB": {"Fe": 2.74}}, "list_of_orders": [{"order": "the ground state's order (spins opposed in none of the Fe–Fe pairs at 2.56 Å and all at 4.61 Å)", "energy_meV_per_magnetic_atom": -21}, {"order": "parallel spins", "energy_meV_per_magnetic_atom": 0}, {"order": "spins opposed in 1/3 of the Fe–Fe pairs at 2.56 Å and 2/3 at 4.61 Å", "energy_meV_per_magnetic_atom": 56}, {"order": "spins opposed in 1/3 of the Fe–Fe pairs at 2.56 Å and 1/3 at 4.61 Å", "energy_meV_per_magnetic_atom": 80}]}, "structure": {"cell": {"a": 5.153, "c": 12.914}, "sites": [["Mg", "6c", 0, 0, 0.381], ["Fe", "9d", 0.5, 0, 0.5], ["Sn", "3a", 0, 0, 0]], "relaxed_in": "r²SCAN", "starting_structure": "a guess, made by putting other elements into a structure that a learned potential had relaxed, and scaling its cell"}, "ground_state": {"method": "r²SCAN", "program": "dft", "energy_above_hull_meV_per_atom": 230}, "notes_on_the_results": {"notes": ["By their coarse meshes of k-points, the list's energies can be several meV off.", "Spins are parallel out to 4.46 Å, and opposed in all of the Fe–Fe pairs at 4.55 Å and in none at 5.15 Å. The spins form alternating (001) layers, 4.3 Å apart.", "This is the lowest state found from 14 collinear starts. The list's distances and energies, per Fe, are from rougher runs with fewer k-points, on the structure relaxed from parallel spins. With the two compared states relaxed and with the full k-points, this state lies 27 meV per Fe below parallel spins. The list leaves out further states, from +162 up."]}}